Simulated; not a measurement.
{"formula": "MnGa2Cl8", "space_group": "C2/m", "property": "band gap", "method": {"name": "HSE06, without phonons or spin–orbit coupling", "program": "dft"}, "notes": ["Whether the gap is direct is judged in the zone of the magnetic cell, which is twice as large as the crystal's primitive cell and folds its bands.", "Excitations within a partly filled d shell can absorb light far below this gap.", "The remaining notes are on the crystal's structure and ground state.", "r²SCAN+U+rVV10 can choose the wrong magnetic order, or give one to a crystal that really has none."], "structure": {"cell": {"a": 12.615, "b": 7.573, "c": 5.987, "beta": 94.26}, "sites": [["Mn", "2a", 0, 0, 0], ["Ga", "4i", 0.1815, 0, 0.6282], ["Cl", "4i", 0.1723, 0, 0.2595], ["Cl", "4i", 0.3451, 0, 0.7434], ["Cl", "8j", 0.0892, 0.2225, 0.7574]], "relaxed_in": "r²SCAN+U+rVV10 (U = 1.7 eV on Mn)", "starting_structure": "a calculated one, made by putting other elements into a structure from the Materials Project or the Crystallography Open Database and relaxing it with the learned potential PET-OMat"}, "values": {"band_gap_eV": 4.95, "gap_type": "direct", "least_direct_gap_eV": 4.95, "sizes_of_the_largest_moments_within_atomic_spheres_μB": {"Mn": 4.51}}, "ground_state": {"method": "r²SCAN+U+rVV10", "program": "dft", "energy_above_hull_meV_per_atom": 8, "band_gap_eV": 4.06, "magnetic_order": "antiferromagnetic"}, "notes_on_the_results": {"notes": ["The remaining notes are on the crystal's structure and ground state.", "The crystal lies 8 meV per atom above another structure of this formula, one from Alexandria in space group C2/c."], "on_the_method": {"known_error": "We have no test on such salts of divalent manganese, and in our tests on ten ionic halides without moments, to which it gave 4 to 6 eV, HSE06 was 1.1 to 2.6 eV narrower than the measured band gap."}}, "run_times": {"this_property": ["HSE06 single point with band energies (22 atoms, 12 k-points, bands at 4 k-points, spin-polarised): 23 s on 16 vCPUs (AMD EPYC)."]}}